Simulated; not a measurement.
{"formula": "RaEu2NiO5", "space_group": "Immm", "property": "effective masses", "method": {"name": "r²SCAN+U without spin–orbit coupling or phonons, as the bare bands' conductivity masses, averaged over each edge's carriers at 300 K", "program": "The DFT code and BoltzTraP2 26.3.1", "known_error": "We have no test on magnets or on bands as narrow as its electrons', whose masses depend strongly on the functional and the U, and whose real carriers often hop as small polarons."}, "notes": ["A carrier's mass is the harmonic mean over directions.", "The distance to the next band is the least at one k-point, among the states within 0.1 eV of the edge.", "The masses are averaged over magnetic domains.", "Spin–orbit coupling on its heavy atoms can change the masses markedly.", "The moments are held in their order, which a real crystal may have lost at 300 K. Another order, even of nearly the same energy, can halve or double a heavy mass.", "These masses can depend strongly on the U, and with the same U two codes differed by a quarter in one of our tests. Real carriers in such a crystal may hop as small polarons, which are left out.", "The remaining notes are on the crystal's structure and ground state.", "Nearly all the compounds of Ra from which the hull is built are copies of like elements' compounds, so a missing competing phase is likelier than usual.", "r²SCAN puts Eu's filled 4f levels too high, which narrows the gap of a compound of divalent Eu or closes it, and its volume can be 5% too small. It also binds trivalent Eu too weakly, by about 0.6 eV for each Eu atom beyond its usual error, in our test against measurement.", "Beside the open 4f shell of trivalent Ce, Eu or Yb, the gap in r²SCAN+U usually opens at the 4f levels, and was 4 to 8 times too narrow in our tests on five oxides.", "r²SCAN+U can choose the wrong magnetic order, or give one to a crystal that really has none."], "caution": "Some of these results are doubtful; see the notes after them.", "structure": {"cell": {"a": 3.839, "b": 5.908, "c": 11.525}, "sites": [["Ra", "2a", 0, 0, 0], ["Eu", "4j", 0.5, 0, 0.2972], ["Ni", "2c", 0.5, 0.5, 0], ["O", "2d", 0.5, 0, 0.5], ["O", "8l", 0, 0.2373, 0.3532]], "relaxed_in": "r²SCAN+U (U = 2.4 eV on Ni)", "starting_structure": "a guess, made by putting other elements into another crystal's structure, with its cell estimated from like compounds, by learned potentials and a fit to DFT's volumes"}, "values": {"electron_mass_mₑ": 14, "electron_masses_by_direction_mₑ": {"along b": 13, "along a": 14, "along c": 15}, "electron_density_of_states_mass_mₑ": 16, "effective_density_of_conduction_states_at_300_K_per_cm3": 1.5e+21, "distance_to_the_next_conduction_band_of_its_spin_eV": 0.0, "hole_mass_mₑ": 1.8, "hole_masses_by_direction_mₑ": {"along a": 0.91, "along b": 3.2, "along c": 3.3}, "hole_density_of_states_mass_mₑ": 2.1, "effective_density_of_valence_states_at_300_K_per_cm3": 7.5e+19, "distance_to_the_next_valence_band_of_its_spin_eV": 0.12}, "ground_state": {"method": "r²SCAN+U", "program": "dft", "energy_above_hull_meV_per_atom": 0, "magnetic_order": "antiferromagnetic"}, "notes_on_the_results": {"notes": ["The gap of these bands, 0.21 eV, is well under HSE06's, 2.52, but HSE06 can overstate the gaps of such compounds, so either may be the nearer.", "The real crystal may be a metal, without these band edges.", "The magnetic cell is twice as large as the crystal's primitive cell. That folds the bands, so the next band can be the same one, brought from another wavevector.", "The remaining notes are on the crystal's structure and ground state.", "One compound that might be among its lowest competing phases, Ra₃Eu₄O₉ (structure by analogy, space group R3, with 16 atoms in its primitive cell), went uncalculated, so the energy above the hull may be too low.", "Its Eu has a moment of about 6 μB, which marks it as trivalent, or nearly so. The real trivalent ion has no moment in its ground state, since its orbital moment, which is left out here, cancels its spin. r²SCAN+U also puts its one empty majority-spin 4f level at or just above the Fermi level, which closes any real gap or makes it far too narrow."]}, "run_times": {"this_property": ["r²SCAN+U single point with band energies, 5 runs (18 atoms, 240 k-points, spin-polarised): from 78 s (bands at 295 k-points) to 3.3 min (bands at 320 k-points) on 16 vCPUs, summing to 10 min.", "BoltzTraP2, band interpolation and Boltzmann transport (18 atoms, 12 bands, 420 irreducible k-points): 8 s on 4 vCPUs (Intel Xeon).", "Together these used 2.8 vCPU-hours."]}}